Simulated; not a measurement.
{"formula": "MgZnSe2", "space_group": "P-4m2", "property": "core-level binding energy in X-ray photoemission", "of": {"line": "Zn 2p3/2"}, "method": {"name": "HSE06 without the valence electrons' spin–orbit coupling, with a core electron taken out of one atom in a supercell of 32 atoms, and the valence electrons relaxed (ΔSCF)", "program": "dft", "known_error": "In our tests without moments, this calculation in HSE06 put 15 measured lines of elements past Ti too low by 0.4 to 2.8 eV, so only differences between one element's crystals should be set against measurements."}, "notes": ["The hole leaves the supercell charged. The DFT code adds 0.43 eV for its periodic images, with the electrons' permittivity of 5.1 to 5.3 that it gives in r²SCAN.", "Counted from the valence band's top, an energy tells as much of that top as of the atom's charge, and a spectrum that is counted from the Fermi level would lie higher.", "The energies are the calculation's own, with no measured line to set their scale. In the supercell, the DFT code's search for a lower state of the electrons was off. Satellites, vibrations and surfaces are left out.", "The remaining notes are on the crystal's structure and ground state.", "The gap in r²SCAN+rVV10 is typically 20 to 30% too narrow, by our tests."], "caution": "The crystal's structure or ground state is in some doubt; see the notes after the results.", "values": {"binding_energy_from_the_valence_band_top_eV": 1017.98, "counted_from": "the valence band's top"}, "structure": {"cell": {"a": 4.08, "c": 5.817}, "sites": [["Mg", "1a", 0, 0, 0], ["Zn", "1c", 0.5, 0.5, 0.5], ["Se", "2g", 0, 0.5, 0.2629]], "relaxed_in": "r²SCAN+rVV10", "starting_structure": "an ordered model of a disordered alloy, made by putting other elements into a structure from the Materials Project or the Crystallography Open Database and relaxing it with the learned potential PET-OMat"}, "ground_state": {"method": "r²SCAN+rVV10", "program": "dft", "energy_above_hull_meV_per_atom": 30, "magnetic_order": "none"}, "notes_on_the_results": {"notes": ["The same calculation in plain r²SCAN gives 1023.63 eV. Part of that difference is the core's own, and alike in all of the element's crystals.", "The remaining notes are on the crystal's structure and ground state.", "Another structure of this formula, one from Alexandria in space group Pna2_1, lies 6 meV per atom below the crystal."]}, "run_times": {"this_property": ["HSE06 single point (4 atoms, 32 k-points): 8 s on 16 vCPUs (AMD EPYC).", "r²SCAN DFPT permittivity and Born charges with their ground state (4 atoms, 245 k-points, 245-point k-mesh for the density and further k-points of its own for the field's response): 21 s on 4 vCPUs (AMD EPYC).", "pydefect, image-charge correction: 2 s on 4 vCPUs (AMD EPYC).", "HSE06 ΔSCF core-level binding energy from a ground state and a spin-polarised core-hole run (32 atoms, 4 k-points): 13 min on 16 vCPUs (AMD EPYC).", "r²SCAN+rVV10 single point (4 atoms, 32 k-points): 3 s on 4 vCPUs (AMD EPYC).", "r²SCAN single point (4 atoms, 32 k-points): 5 s on 4 vCPUs (AMD EPYC).", "r²SCAN ΔSCF core-level binding energy from a ground state and a spin-polarised core-hole run (32 atoms, 4 k-points): 39 s on 16 vCPUs (AMD EPYC).", "Together these used 3.8 vCPU-hours."]}}